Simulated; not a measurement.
{"material": "amorphous Si₉₅K₅ oxide", "family": "silicate glasses and oxynitrides", "design": {"base": "Si", "second": "K", "second_percent": 5, "third": null, "third_percent": 0, "fourth": null, "fourth_percent": 0, "nitrogen": 0}, "nominal_atomic_percent": {"K": 1.71, "O": 65.81, "Si": 32.48}, "method": "One cell of this glass, which learned potentials quenched from the melt and DFT then relaxed. One cell's values scatter about the glass's. Springs kept the hot anions from pairing. So fast a quench leaves more disorder than a real glass has, and the composition may really crystallise or unmix. VASP then calculated the cells in r²SCAN+rVV10 at one k-point, without spin. A cell counts as relaxed if no force is over 0.15 eV/Å. A learned potential proposes how the ions follow a strain or a field, and directions in which it slides are pinned. That can leave one cell's modulus a fifth too high. The moduli are Voigt's averages, an upper bound. Neighbours are counted within 1.32 times the cation's usual distance to its three nearest anions, and their means are over the cations. The mean bond length averages each kind of bond's median. The formation energy is from the elements' crystals and molecules, whose runs had their own cutoff and k-meshes, with no correction. The electrons' responses are plain r²SCAN's. The spectrum is of independent electrons on a finer mesh, with the empty bands raised by HSE06's shift. Tauc's line is fitted where α is 30,000 to 200,000 per cm, and no gap is given where it ends well below the cells' lowest transitions. The index is at 633 nm, from ε∞ in a finite field, with that spectrum's dispersion.", "check_against_measurements": {"summary": "Against measurements on dense films and bulk glasses of oxides and oxynitrides, this method's mean error, and its root-mean-square error in a change, were: density 1% low and 5% (45 cases); Young's modulus 18% low and 21% (29 cases); index 1% high and 3% (34 cases); dielectric constant κ 3% low and 37% (76 cases); Tauc gap 13% low and 23% (31 cases, and 1 with no value). Over amorphous materials of all sorts, they were 1% high and 2% for 50 bond lengths, and 1% high and 13% for 53 coordination numbers. No formation energy or thermal conductivity was compared.", "properties": {"density": {"bar": "met", "least_change_taken_as_resolved": "12%"}, "Young's modulus": {"bar": "missed, with an error in a change of 21% (23% among films), against a bar of 11% and 64% for predicting no change", "least_change_taken_as_resolved": "26%"}, "refractive index": {"bar": "missed, with an error in a change of 4.1% among films, against a bar of 3.5% and 19% for predicting no change", "least_change_taken_as_resolved": "7%"}, "dielectric constant κ": {"bar": "missed, with an error in a change of 37% (45% among films), against a bar of 15% and 90% for predicting no change", "least_change_taken_as_resolved": "45%"}, "Tauc gap": {"bar": "missed, with an error in a change of 23%, against a bar of 9% and 39% for predicting no change", "least_change_taken_as_resolved": "26%"}, "mean bond length": {"bar": "missed, with an error in a change of 2.7% among films, against a bar of 2% and 22% for predicting no change", "least_change_taken_as_resolved": "4%"}, "mean coordination number": {"bar": "missed, with an error in a change of 13% (15% among films), against a bar of 10% and 69% for predicting no change", "least_change_taken_as_resolved": "17%"}}}, "atoms_in_the_cell": {"K": 2, "O": 67, "Si": 33}, "density_g_per_cm3": 2.138, "youngs_modulus_gpa": 59.395, "mean_coordination": 4.143, "mean_bond_length_angstrom": 1.745, "formation_energy_ev_per_atom": -2.979, "static_dielectric_constant": 4.077, "refractive_index": 1.445, "tauc_gap_ev": 7.881, "bulk_modulus_gpa": 37.323, "shear_modulus_gpa": 24.051, "electronic_dielectric_constant": 2.067, "hse06_gap_between_levels_at_gamma_ev": 5.396, "failures": [], "structure_from_the_learned_potential": {"cubic_cell_side_angstrom": 11.737, "positions_angstrom": {"K": [[3.72, 2.906, 7.155], [5.542, 1.891, 0.746]], "O": [[3.148, 2.418, 4.79], [3.066, 7.01, 10.09], [7.821, 9.35, 3.968], [9.413, 7.285, 4.068], [10.37, 6.971, 9.346], [10.72, 4.779, 1.299], [7.916, 6.712, 8.609], [8.981, 10.685, 1.984], [3.167, 2.691, 2.082], [6.125, 0.181, 5.008], [1.755, 0.74, 3.173], [2.005, 3.367, 11.584], [8.135, 7.777, 10.951], [8.137, 7.971, 6.251], [1.456, 8.146, 0.125], [2.369, 0.026, 10.312], [11.678, 6.314, 3.226], [11.658, 0.069, 9.371], [2.203, 9.294, 4.264], [1.99, 0.467, 7.748], [10.565, 4.777, 8.018], [7.934, 11.535, 6.912], [5.694, 1.026, 7.502], [3.488, 10.56, 6.19], [0.194, 4.741, 10.176], [2.554, 9.809, 8.562], [10.876, 3.262, 5.932], [9.497, 10.529, 8.87], [8.64, 6.499, 1.451], [3.983, 8.006, 5.595], [7.368, 2.261, 5.89], [11.654, 8.224, 5.047], [3.459, 6.269, 7.533], [4.99, 5.605, 5.54], [0.933, 10.143, 6.43], [3.796, 7.365, 0.91], [11.646, 3.649, 3.423], [10.897, 5.873, 5.714], [11.243, 0.312, 1.847], [9.127, 5.417, 10.889], [4.98, 5.819, 2.864], [7.293, 9.323, 8.298], [10.857, 7.13, 0.195], [1.219, 2.342, 9.366], [5.791, 7.395, 7.361], [8.614, 4.57, 6.12], [1.008, 6.462, 8.431], [2.609, 4.547, 9.252], [7.2, 0.011, 9.404], [4.746, 9.944, 3.973], [1.636, 4.904, 1.892], [11.185, 9.503, 1.207], [11.099, 1.267, 4.284], [4.05, 4.76, 0.731], [4.729, 11.084, 9.296], [6.184, 6.457, 0.572], [3.561, 9.436, 10.994], [6.772, 4.265, 4.199], [5.282, 1.876, 10.022], [11.728, 10.592, 3.948], [9.107, 3.037, 4.033], [6.831, 6.939, 4.222], [10.01, 11.301, 11.378], [7.199, 8.761, 1.468], [6.511, 11.118, 2.506], [4.368, 0.708, 3.058], [11.371, 9.33, 10.362]], "Si": [[4.559, 6.833, 6.511], [0.222, 0.32, 3.304], [1.487, 3.739, 10.121], [11.643, 8.52, 0.013], [1.368, 0.748, 9.243], [5.408, 11.395, 3.673], [7.987, 10.793, 8.374], [7.298, 7.864, 7.632], [0.128, 4.909, 2.455], [0.75, 9.573, 4.917], [6.787, 0.808, 6.329], [9.862, 5.906, 0.551], [10.631, 10.734, 9.986], [7.508, 7.391, 0.685], [7.642, 9.957, 2.474], [7.932, 3.515, 5.059], [2.547, 6.128, 8.843], [10.683, 2.793, 4.392], [4.76, 6.118, 1.282], [2.238, 10.681, 7.219], [3.337, 10.526, 9.824], [8.047, 7.899, 4.642], [3.627, 9.449, 5.0], [10.209, 4.634, 6.469], [10.348, 10.896, 1.173], [3.076, 1.705, 3.423], [11.394, 5.759, 9.001], [2.978, 7.981, 11.393], [8.858, 6.727, 9.914], [10.913, 6.926, 4.505], [5.893, 5.632, 4.186], [5.701, 0.674, 9.14], [2.715, 3.926, 1.181]]}}, "structure_relaxed_by_dft": {"cubic_cell_side_angstrom": 11.728, "positions_angstrom": {"K": [[3.697, 2.906, 7.169], [5.545, 1.842, 0.734]], "O": [[3.178, 2.422, 4.8], [3.073, 7.001, 10.1], [7.819, 9.354, 3.974], [9.401, 7.277, 4.055], [10.366, 6.97, 9.344], [10.717, 4.76, 1.298], [7.917, 6.705, 8.599], [8.977, 10.701, 1.993], [3.178, 2.692, 2.088], [6.126, 0.169, 4.991], [1.751, 0.762, 3.187], [2.012, 3.35, 11.58], [8.138, 7.769, 10.947], [8.14, 7.971, 6.25], [1.452, 8.14, 0.126], [2.37, 0.029, 10.298], [11.669, 6.299, 3.224], [11.651, 0.061, 9.352], [2.198, 9.286, 4.255], [1.994, 0.474, 7.736], [10.563, 4.777, 8.021], [7.926, 11.522, 6.902], [5.681, 1.022, 7.476], [3.486, 10.547, 6.181], [0.198, 4.742, 10.185], [2.531, 9.797, 8.551], [10.879, 3.263, 5.932], [9.478, 10.524, 8.866], [8.634, 6.476, 1.453], [3.971, 7.991, 5.592], [7.373, 2.25, 5.869], [11.638, 8.221, 5.038], [3.462, 6.265, 7.542], [4.979, 5.594, 5.535], [0.927, 10.154, 6.409], [3.791, 7.369, 0.926], [11.657, 3.634, 3.42], [10.878, 5.872, 5.709], [11.244, 0.333, 1.834], [9.124, 5.405, 10.877], [4.975, 5.816, 2.863], [7.278, 9.316, 8.299], [10.849, 7.119, 0.201], [1.206, 2.344, 9.361], [5.791, 7.384, 7.348], [8.605, 4.56, 6.131], [1.014, 6.46, 8.436], [2.612, 4.542, 9.258], [7.174, 0.02, 9.391], [4.743, 9.92, 3.963], [1.645, 4.904, 1.885], [11.166, 9.5, 1.208], [11.073, 1.258, 4.284], [4.051, 4.763, 0.721], [4.718, 11.058, 9.252], [6.178, 6.46, 0.571], [3.559, 9.434, 10.985], [6.772, 4.267, 4.192], [5.221, 1.87, 9.989], [11.717, 10.584, 3.924], [9.111, 3.059, 4.026], [6.818, 6.942, 4.227], [10.004, 11.298, 11.366], [7.213, 8.755, 1.477], [6.499, 11.106, 2.494], [4.353, 0.696, 3.059], [11.349, 9.317, 10.353]], "Si": [[4.553, 6.822, 6.509], [0.22, 0.329, 3.3], [1.488, 3.733, 10.123], [11.629, 8.513, 0.017], [1.365, 0.75, 9.231], [5.398, 11.375, 3.663], [7.97, 10.786, 8.368], [7.295, 7.858, 7.627], [0.137, 4.897, 2.452], [0.74, 9.568, 4.901], [6.782, 0.803, 6.311], [9.859, 5.89, 0.551], [10.619, 10.724, 9.973], [7.509, 7.384, 0.691], [7.645, 9.958, 2.477], [7.929, 3.518, 5.056], [2.554, 6.124, 8.851], [10.685, 2.792, 4.393], [4.757, 6.118, 1.282], [2.232, 10.675, 7.205], [3.33, 10.513, 9.806], [8.043, 7.897, 4.641], [3.621, 9.433, 4.993], [10.203, 4.632, 6.472], [10.342, 10.901, 1.173], [3.082, 1.711, 3.431], [11.39, 5.759, 9.005], [2.976, 7.981, 11.395], [8.853, 6.717, 9.906], [10.901, 6.921, 4.497], [5.886, 5.631, 4.185], [5.672, 0.67, 9.113], [2.725, 3.922, 1.181]]}}, "run_times": ["melt and quench on the learned potential PET-MAD-S 1.6 (with VASP's single points, to correct its pressure), 4 runs (99 to 102 atoms): 3,650 to 4,857 s each on 4 vCPUs (Intel Xeon).", "r²SCAN+rVV10 relaxation in VASP, 6 runs (99 to 102 atoms): 294 to 1,036 s each on 16 vCPUs (AMD EPYC, Intel Xeon).", "r²SCAN response to a field in VASP, 4 runs (99 to 102 atoms): 827 to 2,275 s each on 16 vCPUs (AMD EPYC, Intel Xeon).", "r²SCAN+rVV10 force constants in VASP, 4 runs (99 to 102 atoms): 546 to 1,060 s each on 16 vCPUs (AMD EPYC, Intel Xeon).", "r²SCAN+rVV10 elastic constants in VASP, 6 runs (99 to 102 atoms): 602 to 1,216 s each on 16 vCPUs (AMD EPYC, Intel Xeon).", "HSE06 levels in VASP, 4 runs (99 to 102 atoms): 137 to 209 s each on 16 vCPUs (AMD EPYC, Intel Xeon).", "r²SCAN optical spectrum in VASP, 4 runs (99 to 102 atoms): 379 to 1,182 s each on 16 vCPUs (AMD EPYC, Intel Xeon).", "melt and quench on the learned potential PET-MAD-S 1.6, 2 runs (99 atoms): 3,939 to 9,451 s each on 4 vCPUs (AMD EPYC, Intel Xeon).", "r²SCAN response to a field in VASP (again, by damped steps, as the Born charges had missed their sum rule) (99 atoms): 2,559 s on 16 vCPUs (AMD EPYC)."]}